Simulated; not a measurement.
{"formula": "PdGeTe3", "space_group": "C2/m", "property": "refractive index and optical absorption", "method": {"name": "r²SCAN+rVV10 by independent particles, moved to HSE06's gap, without excitons, local fields, phonons or spin–orbit coupling", "program": "dft", "known_error": "In our tests on 54 crystals with direct gaps over 1.2 eV, it missed the refractive index measured below the gap by 3% on average, while Abbe numbers were about a quarter too high, and absorption near the edge was often only half the measured."}, "notes": ["The onsets share the error of HSE06's gap. In our tests on nine compounds of Pd, Pt or Ir without moments, none an oxide, fluoride or chloride, HSE06 missed the measured gap by 0.3 eV on average, either way.", "Coordinates of k are in the reciprocal axes of the conventional cell.", "The remaining notes are on the crystal's structure and ground state.", "Without spin–orbit coupling, a narrow gap in r²SCAN+rVV10 of a compound of Sb, Te, Hg or Tl can be too wide as well as too narrow."], "caution": "Some of these results are doubtful; see the notes after them.", "values": {"refractive_index_at_long_wavelengths": 3.71, "electronic_permittivity": 13.8, "refractive_index_at_589_nm": 4.38, "refractive_index_at_589_nm_by_polarisation": {"at 7° from a": 3.23, "nearly perpendicular to the ab plane": 4.5, "along b": 5.19}, "birefringence_at_long_wavelengths": 0.392, "birefringence_at_589_nm": 1.959, "abbe_number": null, "onset_of_direct_absorption_at_1_per_μm_eV": 1.07, "onset_above_band_gap_eV": 0.41, "onset_of_direct_absorption_at_10_per_μm_eV": 1.52, "direct_absorption_at_589_nm_per_μm": 41, "efficiency_of_an_ideal_solar_cell_0.5_μm_thick_by_direct_absorption_percent": 18.0}, "structure": {"cell": {"a": 15.896, "b": 3.938, "c": 9.959, "beta": 104.41}, "sites": [["Pd", "4i", 0.1203, 0, 0.4692], ["Ge", "4i", 0.4112, 0, 0.1941], ["Te", "4i", 0.1322, 0, 0.979], ["Te", "4i", 0.3097, 0, 0.3639], ["Te", "4i", 0.4207, 0, 0.7083]], "relaxed_in": "r²SCAN+rVV10", "starting_structure": "a calculated one from the Open Quantum Materials Database"}, "ground_state": {"method": "r²SCAN+rVV10", "program": "dft", "energy_above_hull_meV_per_atom": 82, "magnetic_order": "none"}, "notes_on_the_results": {"notes": ["Every transition is moved up by 0.38 eV, which makes the least direct gap 0.68 eV, as in HSE06. That is also its band gap, to within 0.02 eV.", "The transition across r²SCAN+rVV10's least direct gap, at a point near k = (0.14, 0, 0.45), is weak: its Kane energy 2|p|²/m is 0.08 eV, as a mean over polarisations. The first transition at that point whose mean Kane energy is 1 eV or more lies 2.36 eV higher.", "Direct absorption that is under 1 per μm, but can still matter in a thick piece, begins at the least direct gap of 0.68 eV.", "Some polarisation reaches 1 per μm at 0.71 eV, and at 1.36 eV all of them do, a spread of 0.65 eV. The first polarisation lies at 26° from a and the last along b, 90° apart.", "Up to 8 eV, the mean ε₂, smoothed by 0.1 eV, has peaks of 20 at 2.4 eV and 9.7 at 4.1 eV.", "Light of 589 nm lies above the direct gap, so the index there is the real part of a complex one, which we haven't tested and which can change fast with the wavelength. The mean index doesn't rise from 656 nm to 486, where it is 4.97 and 3.36, so it has no Abbe number.", "Sunlight (AM1.5G) offers 61.1 mA/cm² above the band gap of 0.66 eV, of which a film 500 nm thick on a mirror, with no reflection at its front, absorbs 51.0. With only the radiative loss of a perfect absorber with that gap, a film's efficiency would be 18.0%. That is as uncertain as the absorption near the edge.", "The shift exceeds the gap that it corrects, so the strength of the absorption near the edge is uncertain. Local fields would lower the index and the absorption most for light polarised perpendicular to its chains. If p, d or f levels of Te form a band edge, spin–orbit coupling mixes them, which can brighten a weak or forbidden transition, though not one that parity forbids, and can shrink the spread between polarisations.", "Spin–orbit coupling, which is left out, narrows the band gap by 0.13 eV, but hardly changes the least direct one."]}, "run_times": {"this_property": ["HSE06 single point with band energies, 2 runs (10 atoms, 60 k-points): 26 s (bands at 5 k-points) and 36 s (bands at 6 k-points) on 16 vCPUs.", "HSE06 single point (10 atoms, 60 k-points): 47 s on 16 vCPUs (Intel Xeon).", "r²SCAN+rVV10 single point with independent-particle optics (10 atoms, 120 k-points, 60-point k-mesh for the optics, 144 bands, k·p interpolation between the k-points): 3.6 min on 4 vCPUs (Intel Xeon).", "r²SCAN+rVV10 single point with independent-particle optics (10 atoms, 120 k-points, 1 k-point for the optics, 24 empty bands): 1.7 min on 4 vCPUs (Intel Xeon).", "Together these used 50 vCPU-minutes."]}}